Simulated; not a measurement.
{"material": "amorphous SiO₂/largely crystalline HfO₂ with an oxide layer of 50% Rb and 50% Ta", "family": "dipole layers between amorphous silica and largely crystalline hafnia", "design": {"dopant": "Rb", "codopant": "Ta", "share": 50}, "added_cations_1e14_per_cm2": {"Rb": 3.63, "Ta": 3.63}, "method": "Learned potentials made this structure. NEP89 quenched the two films, and PET-MAD relaxed them, and then, with every mass set to 25 u, melted the middle of the stack at 5000 K, held it at 3200 K for 4.5 ps, cooled it to 1400 K in 9 ps and then to 100 K, and relaxed it. r²SCAN at 500 eV (PAW, Γ point, dipole correction) then relaxed it for up to 12 steps, towards 0.12 eV/Å. Atoms tagged 0 stayed where the potentials put them, and those tagged 2 moved as one body. The undoped stacks' and crystalline oxides' values were calculated beforehand in the DFT code, with the same PAW files. A threshold shift is the vacuum step of a blank, which is the same stack with a layer of HfO₂, less this stack's.", "check_against_measurements": "This method missed its check: for six elements, differences between mean shifts were 0.32 V off, where 0.25 was allowed and predicting no change gives 0.44. That supports a large change's direction, and not its size. The other quantities are unchecked. No measured shift was compared for Rb.", "limits": "There is no silicon channel, gate metal or fixed charge, and the layer was put at the interface by hand. The potentials have no explicit long-range electrostatics. PET-MAD's energies favour large dipoles more than r²SCAN's do, so it probably exaggerates differences between layers. The slab's free faces can set its gap. The melt's height is fixed by an assumed volume for each oxide, which the added thickness mostly repeats.", "note": "This is one small glass. Its step scatters from glass to glass by 0.6 to 1.2 V, depending on the layer, so only the mean of many is a prediction. A state's shares are as the DFT code divides it among the atoms, and another division would give other shares.", "zero_of_the_shifts": "The blank only adds HfO₂ to HfO₂, which should shift nothing, yet its vacuum step lies 0.26 ± 0.05 V from that of the stack with no layer, for an unknown cause. So the zero of these shifts is unsure by about that much, and those from the blank were mostly more negative than the measured ones.", "threshold_shift_of_all_cells_V": {"mean": -1.18, "standard_error": 0.084, "cells": 128, "mean_from_the_stack_with_no_layer": -0.916}, "r2SCAN": {"vacuum_step_hafnia_less_silica_eV": -0.845, "slab_gap_eV": 3.573, "highest_filled_state_shares": {"O": 0.94, "Si": 0.05, "Hf": 0.0, "Ta": 0.0, "Rb": 0.01}, "lowest_empty_state_shares": {"O": 0.34, "Si": 0.01, "Hf": 0.05, "Ta": 0.59, "Rb": 0.01}, "threshold_shift_V": -0.071, "largest_force_left_eV_per_angstrom": 0.114, "dopants": {"Rb": {"effective_coordination_number": 6.39, "oxygen_bond_angstrom": 3.017, "share_of_its_oxygens_on_Si": 0.36, "share_of_its_oxygens_on_Hf": 0.48}, "Ta": {"effective_coordination_number": 4.88, "oxygen_bond_angstrom": 1.937, "share_of_its_oxygens_on_Si": 0.18, "share_of_its_oxygens_on_Hf": 0.53}}, "Si_O_Si_bridges": 46, "oxygens_on_one_Si": 4, "O_O_bonds": 0}, "structure_from_the_learned_potentials": {"cell_angstrom": [10.5, 10.5, 30.0], "elements": "O O O O O O O O O O Si O O Si O Si O Si Si Si O O Si O Si Si O O O O O O O O O Si Si Si Si O O O O Si Si Si Si O O O O O O Si O Si Si Si O Si Si O O O Si O O O O O O O O O Hf O O Hf O O O O Hf Hf O Hf Hf O O O O O O O Hf Hf Hf O O O Hf O O O O Hf O O O O O Hf Hf O O O O Hf O O O Hf Hf O O Hf Hf O O O Hf O Hf O O Hf Hf O Hf O Hf O O O O Ta Rb Ta O Rb Rb O O Rb O O Ta O Ta O O O O O", "tags": "11111101011001100110110011000111111010000000110010101101010001010100000021221212222211112112111112211221111222121222221121212211222221111121221111111111111111111111", "positions_angstrom": [[5.057, 6.795, 12.946], [5.838, 7.232, 17.654], [9.368, 9.626, 10.983], [1.057, 0.567, 10.362], [9.685, 5.009, 11.134], [0.39, 4.962, 13.314], [4.453, 9.65, 6.916], [10.108, 1.043, 13.875], [8.537, 1.467, 6.467], [8.468, 7.221, 10.408], [3.852, 5.78, 12.255], [7.376, 3.233, 5.154], [0.946, 4.693, 7.156], [3.462, 2.543, 12.752], [5.774, 0.244, 10.788], [6.876, 3.673, 9.077], [5.668, 2.308, 6.679], [5.933, 0.518, 12.378], [1.506, 2.143, 10.494], [7.638, 4.477, 6.195], [7.396, 4.782, 10.105], [6.994, 2.124, 9.55], [7.037, 1.801, 5.939], [3.736, 7.984, 8.975], [10.121, 3.978, 12.266], [10.284, 10.235, 9.743], [4.227, 7.091, 6.568], [0.634, 2.072, 6.747], [2.06, 8.692, 7.049], [7.483, 0.91, 12.685], [2.395, 6.464, 12.502], [4.173, 5.877, 10.655], [8.892, 3.184, 12.955], [0.516, 2.869, 11.535], [10.323, 7.486, 12.318], [10.15, 5.696, 7.18], [9.007, 8.14, 11.621], [1.544, 3.213, 7.485], [5.978, 0.838, 9.326], [6.539, 0.26, 5.562], [0.088, 8.867, 8.881], [5.784, 6.479, 8.544], [7.687, 3.846, 7.693], [4.573, 2.698, 7.805], [6.023, 8.045, 12.328], [4.84, 7.049, 9.733], [0.469, 8.68, 7.299], [9.09, 5.178, 6.054], [5.725, 7.961, 10.74], [5.279, 3.87, 8.72], [5.548, 9.501, 12.939], [10.352, 9.984, 6.524], [2.955, 2.248, 11.228], [8.629, 1.691, 13.582], [9.738, 0.863, 8.654], [0.88, 6.565, 13.244], [5.798, 6.813, 6.937], [8.745, 5.689, 10.055], [4.536, 1.378, 8.761], [9.944, 0.983, 7.054], [3.575, 8.362, 7.386], [7.656, 8.088, 12.613], [6.461, 5.6, 6.108], [2.343, 2.028, 13.846], [6.073, 9.755, 6.779], [4.85, 1.636, 12.914], [9.519, 5.755, 8.673], [6.605, 8.215, 6.627], [3.15, 3.108, 7.144], [6.627, 10.364, 8.194], [1.504, 2.949, 9.073], [10.481, 7.232, 6.782], [4.679, 1.392, 23.029], [6.612, 1.795, 17.24], [1.177, 8.113, 24.418], [1.174, 9.366, 22.835], [0.581, 10.153, 18.903], [6.426, 5.528, 23.318], [2.372, 1.905, 16.484], [1.179, 6.641, 23.03], [6.425, 4.153, 24.788], [8.173, 9.368, 22.835], [9.926, 5.53, 23.318], [4.679, 2.861, 24.42], [5.502, 9.946, 18.849], [9.92, 1.334, 19.534], [1.097, 3.962, 20.69], [5.024, 9.249, 15.945], [8.176, 6.644, 23.028], [9.896, 5.336, 21.202], [2.881, 2.978, 20.57], [1.18, 4.115, 22.838], [9.908, 8.082, 20.925], [6.417, 0.098, 21.154], [2.944, 6.107, 19.143], [1.108, 9.303, 20.743], [2.853, 2.535, 18.335], [2.928, 1.713, 24.846], [2.926, 4.154, 24.796], [10.19, 2.163, 16.352], [8.217, 4.01, 20.686], [9.922, 1.715, 24.845], [2.928, 6.965, 24.846], [6.479, 5.244, 21.221], [7.954, 4.335, 16.36], [6.425, 6.623, 19.528], [4.885, 5.171, 19.261], [6.426, 9.405, 24.793], [8.177, 1.396, 23.02], [4.677, 6.643, 23.027], [8.257, 0.114, 19.198], [9.924, 0.279, 23.319], [4.781, 3.775, 20.678], [6.425, 6.962, 24.845], [9.926, 6.964, 24.844], [4.683, 9.368, 22.833], [4.674, 4.116, 22.837], [2.926, 0.279, 23.318], [3.007, 9.907, 18.001], [9.877, 2.777, 20.983], [1.176, 1.391, 23.035], [4.801, 9.308, 20.732], [4.678, 8.113, 24.418], [9.973, 0.106, 21.198], [2.927, 9.406, 24.787], [8.177, 2.863, 24.414], [6.51, 1.291, 19.165], [4.703, 2.258, 19.1], [8.177, 4.12, 22.832], [6.431, 1.712, 24.843], [8.176, 8.113, 24.419], [9.925, 4.156, 24.79], [6.429, 0.276, 23.317], [8.115, 7.864, 19.145], [8.493, 2.635, 18.777], [9.855, 6.703, 19.453], [8.135, 9.197, 20.675], [1.053, 10.035, 15.988], [1.177, 2.864, 24.422], [2.943, 10.168, 21.134], [2.928, 5.526, 23.323], [9.922, 9.406, 24.79], [6.444, 8.034, 21.012], [2.843, 5.435, 21.092], [2.878, 7.494, 17.281], [1.03, 1.319, 15.309], [8.018, 8.67, 16.291], [4.571, 8.712, 17.562], [10.446, 7.626, 17.644], [0.519, 5.106, 16.301], [3.034, 9.017, 14.079], [4.288, 7.679, 19.679], [1.039, 7.19, 14.661], [5.198, 4.862, 16.092], [7.907, 1.809, 15.004], [0.938, 5.342, 19.183], [1.422, 8.861, 17.584], [0.962, 2.52, 19.021], [8.222, 2.63, 16.712], [6.594, 2.746, 20.659], [1.638, 7.83, 19.532], [2.936, 4.402, 17.872], [3.858, 4.207, 12.82], [8.185, 5.406, 19.233]]}, "structure_after_r2SCAN": {"cell_angstrom": [10.5, 10.5, 30.0], "elements": "O O O O O O O O O O Si O O Si O Si O Si Si Si O O Si O Si Si O O O O O O O O O Si Si Si Si O O O O Si Si Si Si O O O O O O Si O Si Si Si O Si Si O O O Si O O O O O O O O O Hf O O Hf O O O O Hf Hf O Hf Hf O O O O O O O Hf Hf Hf O O O Hf O O O O Hf O O O O O Hf Hf O O O O Hf O O O Hf Hf O O Hf Hf O O O Hf O Hf O O Hf Hf O Hf O Hf O O O O Ta Rb Ta O Rb Rb O O Rb O O Ta O Ta O O O O O", "tags": "11111101011001100110110011000111111010000000110010101101010001010100000021221212222211112112111112211221111222121222221121212211222221111121221111111111111111111111", "positions_angstrom": [[5.012, 6.892, 12.929], [5.828, 8.459, 17.576], [9.35, 9.648, 10.968], [1.049, 0.583, 10.377], [9.805, 5.136, 11.064], [0.37, 4.997, 13.316], [4.453, 9.65, 6.916], [9.973, 1.572, 13.996], [8.537, 1.467, 6.467], [8.416, 7.249, 10.392], [3.848, 5.857, 12.214], [7.376, 3.233, 5.154], [0.946, 4.693, 7.156], [3.465, 2.689, 12.725], [5.822, 0.299, 10.821], [6.876, 3.673, 9.077], [5.668, 2.308, 6.679], [5.899, 0.599, 12.421], [1.464, 2.176, 10.509], [7.638, 4.477, 6.195], [7.434, 4.764, 10.11], [7.0, 2.122, 9.522], [7.037, 1.801, 5.939], [3.736, 7.984, 8.975], [10.088, 4.074, 12.21], [10.283, 10.241, 9.745], [4.227, 7.091, 6.568], [0.634, 2.072, 6.747], [2.06, 8.692, 7.049], [7.413, 1.042, 12.846], [2.354, 6.468, 12.351], [4.22, 5.9, 10.631], [8.7, 3.428, 12.739], [0.428, 2.887, 11.517], [10.277, 7.508, 12.309], [10.15, 5.696, 7.18], [8.97, 8.164, 11.607], [1.544, 3.213, 7.485], [5.978, 0.838, 9.326], [6.539, 0.26, 5.562], [0.088, 8.867, 8.881], [5.784, 6.479, 8.544], [7.687, 3.846, 7.693], [4.573, 2.698, 7.805], [5.985, 8.13, 12.315], [4.858, 7.08, 9.728], [0.469, 8.68, 7.299], [9.09, 5.178, 6.054], [5.702, 8.037, 10.723], [5.279, 3.87, 8.72], [5.51, 9.571, 12.954], [10.352, 9.984, 6.524], [2.908, 2.329, 11.232], [8.462, 2.069, 13.616], [9.738, 0.863, 8.654], [0.899, 6.603, 13.179], [5.798, 6.813, 6.937], [8.746, 5.724, 10.049], [4.536, 1.378, 8.761], [9.944, 0.983, 7.054], [3.575, 8.362, 7.386], [7.616, 8.161, 12.581], [6.461, 5.6, 6.108], [2.316, 2.319, 13.83], [6.073, 9.755, 6.779], [4.787, 1.706, 12.884], [9.519, 5.755, 8.673], [6.605, 8.215, 6.627], [3.15, 3.108, 7.144], [6.627, 10.364, 8.194], [1.504, 2.949, 9.073], [10.481, 7.232, 6.782], [4.634, 2.646, 22.954], [6.393, 2.962, 17.164], [1.132, 9.367, 24.344], [1.129, 10.621, 22.76], [0.529, 11.338, 18.826], [6.38, 6.783, 23.243], [2.152, 2.981, 16.45], [1.134, 7.896, 22.956], [6.38, 5.408, 24.714], [8.128, 10.623, 22.761], [9.881, 6.784, 23.244], [4.633, 4.116, 24.345], [5.479, 11.141, 18.764], [9.846, 2.553, 19.38], [1.043, 5.154, 20.622], [4.854, 10.442, 15.825], [8.131, 7.899, 22.953], [9.839, 6.571, 21.133], [2.794, 4.141, 20.526], [1.134, 5.37, 22.764], [9.864, 9.332, 20.865], [6.351, 1.348, 21.068], [2.935, 7.274, 19.066], [1.048, 10.563, 20.699], [2.785, 3.646, 18.279], [2.883, 2.968, 24.771], [2.881, 5.409, 24.722], [9.996, 2.84, 16.393], [8.14, 5.248, 20.624], [9.876, 2.97, 24.771], [2.883, 8.22, 24.771], [6.432, 6.507, 21.146], [7.967, 5.178, 15.96], [6.361, 7.866, 19.484], [4.859, 6.361, 19.172], [6.381, 10.66, 24.719], [8.132, 2.651, 22.945], [4.631, 7.898, 22.952], [8.19, 1.304, 19.111], [9.879, 1.533, 23.244], [4.684, 4.988, 20.617], [6.38, 8.217, 24.77], [9.881, 8.219, 24.77], [4.637, 10.622, 22.759], [4.628, 5.371, 22.762], [2.881, 1.534, 23.244], [2.98, 11.056, 18.02], [9.781, 4.009, 20.836], [1.13, 2.646, 22.96], [4.745, 10.543, 20.648], [4.633, 9.367, 24.343], [9.93, 1.376, 21.105], [2.882, 10.66, 24.712], [8.131, 4.117, 24.34], [6.448, 2.526, 19.115], [4.616, 3.422, 19.112], [8.131, 5.375, 22.758], [6.386, 2.966, 24.768], [8.13, 9.368, 24.345], [9.88, 5.411, 24.715], [6.384, 1.531, 23.243], [8.071, 9.064, 19.116], [8.371, 3.776, 18.603], [9.798, 7.902, 19.434], [8.086, 10.43, 20.614], [1.111, 10.861, 15.947], [1.131, 4.119, 24.348], [2.893, 11.408, 21.062], [2.882, 6.781, 23.248], [9.876, 10.661, 24.716], [6.393, 9.291, 20.958], [2.861, 6.605, 21.019], [2.881, 8.624, 17.277], [0.952, 2.101, 15.303], [8.024, 9.946, 16.332], [4.548, 9.917, 17.477], [10.418, 8.738, 17.613], [0.281, 5.867, 16.506], [2.805, 9.45, 14.001], [4.276, 8.862, 19.635], [1.181, 7.303, 14.538], [5.244, 5.959, 16.125], [7.718, 2.408, 14.991], [0.93, 6.561, 19.158], [1.419, 9.937, 17.67], [0.899, 3.751, 18.938], [8.086, 3.518, 16.543], [6.536, 4.003, 20.586], [1.628, 9.033, 19.551], [2.903, 5.5, 17.846], [3.903, 4.305, 12.772], [8.145, 6.601, 19.134]]}, "run_times": ["melt and quench of 2 cells with the learned potential PET-MAD, 64 runs (164 atoms): 2,657 to 6,683 s each on 4 vCPUs (AMD EPYC, Intel Xeon).", "r²SCAN relaxation, 128 runs (164 atoms): 102 to 1,099 s each on 16 vCPUs (AMD EPYC, Intel Xeon).", "HSE06 single point, 4 runs (164 atoms): 450 to 1,037 s each on 16 vCPUs (AMD EPYC, Intel Xeon)."]}